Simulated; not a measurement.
{"formula": "Hg3ZnS4", "space_group": "P-43m", "property": "point defect", "of": {"defect": "Zn on Hg's site"}, "method": {"name": "HSE06 supercell at one k-point, with the atoms held where r²SCAN+rVV10 left them after a search in PBEsol, and corrected for its size", "program": "VASP 6.6.1, with our DFT code for the band gap and the permittivities, and pydefect 0.10.1 for the correction", "known_error": "This sort of defect wasn't checked systematically, but donors' levels deeper than 0.1 eV were 0.3 eV from measured ones on average, and anion vacancies' 0.5 eV."}, "notes": ["Charges from +2 to −2 were calculated, in a supercell of 48 atoms whose images lie 10.0 Å apart. There, at one mean-value k-point, away from Γ, VASP relaxed 17 defect structures with PBEsol, and then, with r²SCAN+rVV10, the best at each charge that the defect held. A relaxation stops, often at its first step in the second functional, once it is predicted to gain under 4 meV more in the first or 8 meV in the second, and that gain is counted. One that runs out of steps may have up to 50 meV left. The size correction (after Kumagai and Oba) uses a static permittivity of 18.5, from our DFT code's perturbation theory with r²SCAN. That functional gives this crystal a direct gap of only 0.44 eV, so the permittivity is a rough one, from a coarse k-mesh that avoids the points of high symmetry.", "An electron that might trap itself beside it wasn't sought. Only the nearest neighbours are listed, so longer bonds may be left out."], "caution": "The crystal's structure or ground state is in some doubt; see the notes after the results.", "values": {"host_band_gap_eV": 1.04, "stable_charges": [0], "transition_levels": []}, "structure": {"cell": {"a": 5.757}, "sites": [["Hg", "3c", 0, 0.5, 0.5], ["Zn", "1a", 0, 0, 0], ["S", "4e", 0.2343, 0.2343, 0.2343]], "relaxed_in": "r²SCAN+rVV10", "starting_structure": "a calculated one from the Alexandria database"}, "ground_state": {"method": "r²SCAN+rVV10", "program": "our DFT code", "energy_above_hull_meV_per_atom": 42, "magnetic_order": "none"}, "notes_on_the_results": {"notes": ["VASP then ran HSE06 on one of the defect's structures and on the perfect cell, with the atoms held. Those are the states that were stable in r²SCAN or might become so, and the hybrid hasn't tested any other charge. The valence-band top is the perfect cell's highest level, moved by r²SCAN's step from its k-point to the true top, and the gap of 1.0 eV is HSE06's by our DFT code. These values leave out spin–orbit coupling, which narrows the ground state's gap by 0.04 eV.", "The defect is neutral at every Fermi level, with no level found in the gap. No positive state was found to be stable in the gap. No negative state was found to be stable in the gap.", "Counting from the valence-band top, the study from r²SCAN+rVV10's energies, in the same gap, has no level in the gap.", "At a charge of 0, it has 4 S at 2.36 Å, where Hg had 4 S at 2.55 Å.", "The remaining notes are on the crystal's structure and ground state.", "In r²SCAN+rVV10, a gap as narrow as this crystal's is often half the real one, or less."]}, "run_times": {"this_property": ["Our DFT code, r²SCAN single point, 2 runs (8 atoms): 4 s (54 k-points) and 6 s (256 k-points) on 4 vCPUs (AMD EPYC).", "Our DFT code, r²SCAN single point with band energies, 3 runs (8 atoms): from 5 s (128 k-points, bands at 2 k-points) to 12 s (128 k-points, bands at 48 k-points) on 4 vCPUs (AMD EPYC), summing to 25 s.", "Our DFT code, HSE06 single point with band energies (8 atoms, 5×5×5 k-mesh, bands at 2 k-points): 45 s on 16 vCPUs (AMD EPYC).", "Our DFT code, r²SCAN DFPT permittivity and Born charges with their ground state (8 atoms, 54 k-points): 1.7 min on 4 vCPUs (AMD EPYC).", "Our DFT code, r²SCAN DFPT Γ-point phonons with their ground state (8 atoms, 54 k-points): 9.4 min on 4 vCPUs (AMD EPYC).", "pydefect, finite-size charge corrections, 16 runs: 2 to 3 s each on 4 vCPUs, summing to 38 s.", "Its runs, timed or not, include those on the perfect crystal, and the semilocal search for the defect's structures."]}}